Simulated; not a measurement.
{"formula": "Y4AuC2Sb", "space_group": "P-6m2", "property": "Mössbauer parameters", "of": {"nucleus": "121Sb"}, "method": {"name": "r²SCAN", "program": "dft", "known_error": "In our tests its isomer shifts missed 16 measured ones by 0.5 mm/s on average, and its quadrupole couplings missed 83 measured ones of various elements, three of them Sb's, by 10% in the median."}, "notes": ["The parameters are for atoms at rest. Velocities are for the γ ray of 37.13 keV. The coupling is eQVzz, for the ground level's tabulated quadrupole moment Q of −543 mb (Stone, IAEA, INDC(NDS)-0833, 2021).", "The isomer shift is against InSb, from the density at the nucleus by a straight line that is fitted to the measured shifts of 16 sites. In our tests that line put InSb itself at +0.47 mm/s, and not at zero. How well it ranks similar crystals hasn't been tested.", "Spin–orbit coupling is left out, which can move the gradients at and beside Au and Sb. In our tests it moved some heavy elements' by next to nothing, and Bi's in Bi₂Se₃ by over half."], "structure": {"cell": {"a": 3.7, "c": 14.376}, "sites": [["Y", "2g", 0, 0, 0.3329], ["Y", "2h", "1/3", "2/3", 0.1478], ["Au", "1a", 0, 0, 0], ["C", "2i", "2/3", "1/3", 0.2402], ["Sb", "1d", "1/3", "2/3", 0.5]], "relaxed_in": "r²SCAN", "starting_structure": "a calculated one from the Open Quantum Materials Database"}, "values": {"sites": {"Sb": {"isomer_shift_mm_per_s": -0.34, "quadrupole_coupling_mm_per_s": 13.99, "Vzz_1e21_V_per_m2": -31.9, "asymmetry": 0, "Vzz_axis": "along c"}}}, "ground_state": {"method": "r²SCAN", "program": "dft", "energy_above_hull_meV_per_atom": 111, "magnetic_order": "none"}, "notes_on_the_results": {"notes": ["By Löwdin's projections, Sb's valence shell holds 1.62 s and 3.65 p electrons, of which the p orbital along the axis of Vzz holds 1.41 electrons, and the two across it 1.12 each on average. These counts move charge from anions to cations, so they compare only between sites with like neighbours, and to about 0.03 electron. In our tests such counts followed large changes of a gradient, but not always those of about 10%. In a few test crystals an s electron was worth about −19 mm/s of shift, and a p electron +1."]}, "run_times": {"this_property": ["r²SCAN single point with electric field gradients (8 atoms, 2,904 k-points): 9 s on 16 vCPUs (AMD EPYC).", "r²SCAN single point with electric field gradients (8 atoms, 1,445 k-points): 21 s on 4 vCPUs (AMD EPYC).", "r²SCAN single point (8 atoms, 676 k-points): 20 s on 4 vCPUs (AMD EPYC).", "Together these used 5.1 vCPU-minutes."]}}